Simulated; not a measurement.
{"material": "AlN with In on 16.7% of the cation sites, with the dopants filling whole columns along c, stress-free", "series": ["AlN with 8 In on cation sites, in a cell of 48 formula units, stress-free: the dopants' arrangement changes", "AlN with 8 X on cation sites, in a cell of 48 formula units, with the dopants filling whole columns along c, stress-free: the element X changes", "AlN with n In on cation sites, in a cell of 48 formula units, with the dopants filling whole columns along c, stress-free: the number n changes"], "method": "Plane-wave PAW DFT in our DFT code, with static nuclei, in a neutral periodic cell of 48 formula units, Al40In8N48. Structures were searched with the learned potential PET-MAD, which also proposed the steps, and relaxed on r²SCAN+rVV10's forces at the k-point (¼, ¼, ¼). Values in r²SCAN, PBEsol and LDA are each relaxed again in that functional, on its own lattice, and HSE06's are single points on the r²SCAN+rVV10 structures. Energies, gaps and charges are taken on four k-points that include Γ, after a search for lower electronic states, which also tries spin in the main method, and in the others if the gap is narrow. A gap is between the last filled and the first empty level there, a defect's included. The smooth cutoff is centred at 570 eV, or 510 eV in HSE06. The cell's size and c/a are free, and it keeps its hexagonal shape. Coordinations are Hoppe's effective ones, with their weighted bond lengths. The dopants' and vacancies' sites aren't searched again in the reversed state, so it can differ in energy. Uniform reversal is a climbing elastic band on which the columns of atoms along c are held in step. The atoms are otherwise free. A barrier is its top over the starting state. That top wasn't tested for a second unstable direction, so a lower way may lie beside it. The polarisation is half the charge that a reversal moves along c, by Berry phases. Those phases, and the images' and the reversed state's energies, are at (¼, ¼, ¼). The steepest slope is the field along c at which the band's own path would run downhill throughout. Nothing is relaxed in a field, so it only estimates the intrinsic coercive field. Real films switch by nuclei and moving walls, at lower fields. The free path holds no atoms, and its barrier depends on the cell's size. It was searched with PET-MAD, on which its way between the saddles rests. The other methods have only the saddle that is highest in the main one.", "known_errors": ["The checks against measurements give mean differences, for r²SCAN+rVV10 unless another method is named. Our marks were set beforehand. A value's is in brackets, and changes between compositions or stresses have to be within 50% of their size, with 80% going the right way.", "The polarisation, against the remanent one of AlScN, AlBN, AlYN, AlGdN, GaScN and ZnMgO films: 7% off on 15 values (mark 10%); the changes are 37% off; 6 of 6 go the right way. This met our marks.", "The steepest slope of a uniform reversal's energy against its polarisation, in stress-free cells, against alloy films' coercive fields: 4.0 times as large on 9 values (mark 50%). This missed our marks. In clamped AlScN it's 6 times. Films switch by nuclei and moving walls.", "That slope's relative changes, against those of coercive fields: the changes are 39% off; 12 of 14 go the right way. This met our marks.", "Barriers have no measured values. Other dopants weren't checked, nor the effects of vacancies.", "VASP's r²SCAN+rVV10 differs by 1% on 6 barriers (of 228 meV per formula unit on average).", "In undoped crystals, on 24 barriers (of 409 meV per formula unit on average), the differences from the RPA are 3% for r²SCAN+rVV10, 4% for r²SCAN, 8% for PBEsol, 4% for LDA and 2% for HSE06.", "The free path is searched twice, the second time harder, and the lower sound one is kept. ", "Our DFT code warns that the Berry phases' mesh is coarse, but 2×2×4 k-points changed 7 polarisations by 0.2% at most.", "Another quasi-random arrangement of the dopants changed 12 uniform barriers by 4% on average, and 19 meV per formula unit at most."], "starting_state": {"r²SCAN+rVV10": {"a_A": 3.173, "c_A": 5.089, "c_over_a": 1.604, "mean_u": 0.3816, "least_and_most_buckling_of_a_column_A": [0.38, 0.69], "volume_per_cation_site_A3": 22.19, "by_element": {"Al": {"coordination": 4.0, "bond_A": 1.897, "bader_charge_e": 2.5}, "In": {"coordination": 4.0, "bond_A": 2.129, "bader_charge_e": 1.56}, "N": {"coordination": 3.8, "bond_A": 1.915, "bader_charge_e": -2.34}}}, "gap_eV": {"r²SCAN+rVV10": 3.49, "HSE06": 4.28}}, "uniform_reversal": {"by the layered hexagonal structure": {"motion": "Each buckled layer flattens, and buckles the other way.", "barrier_meV_per_formula_unit": {"r²SCAN+rVV10": 329.1, "r²SCAN": 338.5, "PBEsol": 294.6, "LDA": 299.1, "HSE06": 329.3}, "polarisation_uC_per_cm2": {"r²SCAN+rVV10": 129.3, "r²SCAN": 129.0, "PBEsol": 128.9, "LDA": 131.2}, "steepest_slope_as_a_field_there_and_back_MV_per_cm": {"r²SCAN+rVV10": [38.3, 38.3], "r²SCAN": [39.6, 39.5], "PBEsol": [34.2, 34.2], "LDA": [35.2, 35.3]}, "reversed_state's_energy_meV_per_formula_unit": {"r²SCAN+rVV10": 0.0, "r²SCAN": 0.0, "PBEsol": 0.0, "LDA": 0.0}, "r²SCAN+rVV10": {"anions'_mean_travel_against_the_cations_A": 1.205, "effective_charge_of_an_anion_over_that_travel_e": -2.97, "images": {"charge_switched_uC_per_cm2": [0.0, 7.5, 17.5, 32.1, 54.1, 85.9, 129.4, 172.9, 204.6, 226.7, 241.2, 251.2, 258.7], "energy_meV_per_formula_unit": [0.0, 20.9, 72.1, 147.1, 234.3, 305.2, 329.5, 305.0, 234.4, 146.7, 72.0, 20.9, 0.0], "largest_force_left_eV_per_A": 0.03}}, "top": {"r²SCAN+rVV10": {"a_A": 3.353, "c_A": 4.339, "c_over_a": 1.294, "mean_u": 0.5001, "least_and_most_buckling_of_a_column_A": [0.0, 0.0], "volume_per_cation_site_A3": 21.12, "by_element": {"Al": {"coordination": 4.3, "bond_A": 1.948, "bader_charge_e": 2.52}, "In": {"coordination": 5.0, "bond_A": 2.148, "bader_charge_e": 1.67}, "N": {"coordination": 4.3, "bond_A": 1.973, "bader_charge_e": -2.38}}}, "gap_eV": {"r²SCAN+rVV10": 2.58, "HSE06": 3.34}}}}, "lowest_free_path_found": {"search": "PET-MAD relaxed 10 paths, towards 1 reversed state. The one that was kept, by its r²SCAN+rVV10 top, began as the route by the layered hexagonal structure, taken as a moving front. It has 19 high summits in PET-MAD, of which r²SCAN+rVV10 refined 1.", "barrier_meV_per_formula_unit": {"r²SCAN+rVV10": 99.0, "r²SCAN": 95.5, "PBEsol": 95.4, "LDA": 99.8, "HSE06": 95.9}, "r²SCAN+rVV10": {"barrier_eV_per_cell": 4.75, "barrier_over_the_lowest_uniform_one": 0.3, "columns_at_the_top": {"under a fifth of the way": 7, "on their way": 2, "over four fifths of the way": 15}}, "top": {"r²SCAN+rVV10": {"a_A": 3.192, "c_A": 5.119, "c_over_a": 1.604, "mean_u": 0.5387, "least_and_most_buckling_of_a_column_A": [-0.68, 0.69], "volume_per_cation_site_A3": 22.58, "by_element": {"Al": {"coordination": 3.9, "bond_A": 1.892, "bader_charge_e": 2.5}, "In": {"coordination": 3.8, "bond_A": 2.125, "bader_charge_e": 1.57}, "N": {"coordination": 3.7, "bond_A": 1.91, "bader_charge_e": -2.34}}}, "gap_eV": {"r²SCAN+rVV10": 3.26, "HSE06": 4.03}}}, "changes": {"from": "AlN with In on 16.7% of the cation sites, stress-free", "the barrier to uniform reversal by the layered hexagonal structure, in meV per formula unit": {"r²SCAN+rVV10": 16.8, "r²SCAN": 16.7, "PBEsol": 15.3, "LDA": 16.0, "HSE06": 16.7, "methods_agree_on_the_sign": "yes"}, "the barrier on the lowest free path found, in meV per formula unit": {"r²SCAN+rVV10": 5.4, "r²SCAN": 5.6, "PBEsol": 4.7, "LDA": 4.8, "HSE06": 5.6, "methods_agree_on_the_sign": "yes"}, "the polarisation that reverses by the layered hexagonal structure, in μC/cm²": {"r²SCAN+rVV10": -1.1, "r²SCAN": -1.1, "PBEsol": -1.0, "LDA": -0.9, "methods_agree_on_the_sign": "yes"}}, "r²SCAN+rVV10_structure_at_the_top_by_the_layered_hexagonal_structure": {"cell_A": [[10.058, 0.0, 0.0], [0.0, 11.614, 0.0], [0.0, 0.0, 8.678]], "fractional_positions": {"Al": "0.9946 0.0028 0.9704; 0.1612 0.2507 0.9704; 0.0009 0.1666 0.2204; 0.1551 0.4152 0.2204; 0.9946 0.0028 0.4704; 0.1612 0.2507 0.4704; 0.0009 0.1666 0.7204; 0.1551 0.4152 0.7204; 0.9945 0.4995 0.9704; 0.1581 0.7514 0.9704; 0.0023 0.6647 0.2204; 0.1557 0.9152 0.2204; 0.9945 0.4995 0.4704; 0.1581 0.7514 0.4704; 0.0023 0.6647 0.7204; 0.1557 0.9152 0.7204; 0.5068 0.2394 0.9704; 0.3290 0.1688 0.2204; 0.5068 0.2394 0.4704; 0.3290 0.1688 0.7204; 0.4987 0.7555 0.9704; 0.3249 0.6792 0.2204; 0.5046 0.9209 0.2204; 0.4987 0.7555 0.4704; 0.3249 0.6792 0.7204; 0.5046 0.9209 0.7204; 0.6746 0.9990 0.9704; 0.8360 0.2472 0.9704; 0.6737 0.1602 0.2204; 0.8413 0.4096 0.2204; 0.6746 0.9990 0.4704; 0.8360 0.2472 0.4704; 0.6737 0.1602 0.7204; 0.8413 0.4096 0.7204; 0.6794 0.4953 0.9704; 0.8419 0.7545 0.9704; 0.8382 0.9204 0.2204; 0.6794 0.4953 0.4704; 0.8419 0.7545 0.4704; 0.8382 0.9204 0.7204", "In": "0.3296 0.9992 0.9704; 0.5007 0.4090 0.2204; 0.3296 0.9992 0.4704; 0.5007 0.4090 0.7204; 0.3291 0.5037 0.9704; 0.3291 0.5037 0.4704; 0.6697 0.6716 0.2204; 0.6697 0.6716 0.7204", "N": "0.9984 0.0048 0.2204; 0.1639 0.2505 0.2205; 0.0001 0.1656 0.4704; 0.1477 0.4100 0.4704; 0.9984 0.0048 0.7204; 0.1639 0.2505 0.7205; 0.0001 0.1656 0.9704; 0.1477 0.4100 0.9704; 0.9966 0.5010 0.2204; 0.1598 0.7522 0.2205; 0.9992 0.6627 0.4704; 0.1453 0.9108 0.4704; 0.9966 0.5010 0.7204; 0.1598 0.7522 0.7205; 0.9992 0.6627 0.9704; 0.1453 0.9108 0.9704; 0.3278 0.9997 0.2204; 0.5033 0.2257 0.2204; 0.3309 0.1836 0.4704; 0.5181 0.4059 0.4704; 0.3278 0.9997 0.7204; 0.5033 0.2257 0.7204; 0.3309 0.1836 0.9704; 0.5181 0.4059 0.9704; 0.3139 0.5109 0.2204; 0.4853 0.7603 0.2204; 0.3297 0.6874 0.4704; 0.5175 0.9152 0.4704; 0.3139 0.5109 0.7204; 0.4853 0.7603 0.7204; 0.3297 0.6874 0.9704; 0.5175 0.9152 0.9704; 0.6724 0.9977 0.2204; 0.8360 0.2462 0.2204; 0.6739 0.1624 0.4704; 0.8387 0.4104 0.4704; 0.6724 0.9977 0.7204; 0.8360 0.2462 0.7204; 0.6739 0.1624 0.9704; 0.8387 0.4104 0.9704; 0.6857 0.4919 0.2204; 0.8532 0.7606 0.2204; 0.6690 0.6672 0.4704; 0.8355 0.9180 0.4704; 0.6857 0.4919 0.7204; 0.8532 0.7606 0.7204; 0.6690 0.6672 0.9704; 0.8355 0.9180 0.9704"}}, "run_times": ["one route's r²SCAN+rVV10 relaxations and elastic bands in our DFT code, with starts and steps from PET-MAD (96 atoms): 662 s on 8 vCPUs (AMD EPYC).", "a search for paths with PET-MAD, and its r²SCAN+rVV10 saddles in our DFT code, 2 runs (96 atoms): 3,013 to 5,195 s each on 16 vCPUs (Intel Xeon).", "r²SCAN+rVV10 single points in our DFT code, with a search for lower electronic states and Bader charges (96 atoms): 346 s on 8 vCPUs (AMD EPYC).", "the phases, bands and saddle relaxed again in r²SCAN, in our DFT code, with steps from PET-MAD (96 atoms): 422 s on 8 vCPUs (Intel Xeon).", "r²SCAN single points in our DFT code, with a search for lower electronic states (96 atoms): 78 s on 8 vCPUs (AMD EPYC).", "the phases, bands and saddle relaxed again in PBEsol, in our DFT code, with steps from PET-MAD (96 atoms): 430 s on 8 vCPUs (Intel Xeon).", "PBEsol single points in our DFT code, with a search for lower electronic states (96 atoms): 54 s on 8 vCPUs (AMD EPYC).", "the phases, bands and saddle relaxed again in LDA, in our DFT code, with steps from PET-MAD (96 atoms): 417 s on 8 vCPUs (AMD EPYC).", "LDA single points in our DFT code, with a search for lower electronic states (96 atoms): 184 s on 8 vCPUs (Intel Xeon).", "HSE06 single points in our DFT code, with a search for lower electronic states (96 atoms): 651 s on 16 vCPUs (AMD EPYC).", "r²SCAN+rVV10 single points in our DFT code, with a search for lower electronic states and Berry phases (96 atoms): 191 s on 8 vCPUs (Intel Xeon).", "r²SCAN single points in our DFT code, with a search for lower electronic states and Berry phases (96 atoms): 204 s on 8 vCPUs (Intel Xeon).", "PBEsol single points in our DFT code, with a search for lower electronic states and Berry phases (96 atoms): 81 s on 8 vCPUs (AMD EPYC).", "LDA single points in our DFT code, with a search for lower electronic states and Berry phases (96 atoms): 46 s on 8 vCPUs (AMD EPYC)."]}